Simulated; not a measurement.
{"formula": "CrSb", "space_group": "P6_3/mmc", "property": "altermagnetism and spin splitting", "method": {"name": "r²SCAN", "program": "dft", "known_error": "Its classing of a given order agreed with a second analysis for all 137 antiferromagnets in our tests, and r²SCAN overstated the largest splitting by 40% in the one metal that we set against photoemission (Yang et al., arXiv:2405.12575)."}, "notes": ["The remaining notes are on the crystal's structure and ground state.", "r²SCAN can give a metal moments that are too large, or that the real one lacks, and can choose the wrong order.", "r²SCAN's large moments on Cr made several metals' volumes over 5% too large in our tests."], "values": {"is_altermagnet": true, "largest_spin_moment_within_a_sphere_μB": 3.23, "wave_type": "g", "mean_splitting_in_the_top_1_eV_of_filled_states_eV": 0.348, "mean_splitting_in_the_bottom_1_eV_of_empty_states_eV": 0.26, "largest_splitting_in_those_filled_states_eV": 1.435, "largest_spin_polarisation_of_a_current_percent": 0, "is_clearly_below_other_sorts_of_order": true, "best_other_order_less_best_altermagnet_meV_per_magnetic_atom": 79}, "measured": ["Measured: ordered moment 2.7 μB (for Cr, 298 K, neutron diffraction).", "Measured: ordered moment 2.7 μB (hexagonal, for Cr, neutron diffraction)."], "structure": {"cell": {"a": 4.173, "c": 5.531}, "sites": [["Cr", "2a", 0, 0, 0], ["Sb", "2c", "1/3", "2/3", 0.25]], "relaxed_in": "r²SCAN", "starting_structure": "a calculated one from the Open Quantum Materials Database"}, "ground_state": {"method": "r²SCAN", "program": "dft", "energy_above_hull_meV_per_atom": 0, "magnetic_order": "antiferromagnetic"}, "notes_on_the_results": {"notes": ["In the calculated order, spins are opposed in all of the Cr–Cr pairs at 2.77 Å. The real crystal's pattern can be another.", "It is an altermagnet, of g-wave type. No translation or inversion takes one spin's atoms to the other's, but a sixfold screw rotation does. So the two spins' bands are split, with a sign that changes across four surfaces through Γ. Of the orders that were searched, the best that isn't an altermagnet lies 79 meV per Cr higher. An order that alternates from cell to cell is no altermagnet. For each of the 3 distinct ways to double the cell, the one that is most like this order was also run, with no atom moved from this order's own relaxed structure. The lowest of those, which alternates across the (001) planes, lies 92 meV per Cr higher. The energy that is given for the best other order counts the lowest of the doubled cells too.", "The splittings leave out spin–orbit coupling, and are between each band and the same band of the other spin at its k-point. A mean splitting is over a mesh of 1,009 k-points that is skewed to keep off the planes where symmetry allows no splitting. The largest splitting found in the top 1 eV of the filled states is 1.44 eV, between −1.66 and −0.23 eV from the Fermi level, at a point near k = (0.25, 0, 0.2). Bands are paired in order of energy, which understates a splitting where they cross. By its symmetry, a current is unpolarised in every direction. Here k is in the reciprocal axes of the conventional cell.", "The remaining notes are on the crystal's structure and ground state.", "The crystal's relaxation began in space group Pnma with 8 atoms in the primitive cell, and ended within 0.03 Å of the higher symmetry of space group P6_3/mmc."]}, "run_times": {"this_property": ["r²SCAN single point with band energies (4 atoms, 2,592 k-points, bands at 504 k-points, spin-polarised): 23 s on 16 vCPUs (Intel Xeon).", "r²SCAN single point, 4 runs (spin-polarised): from 19 s to 21 s (both of those: 8 atoms, 288 k-points) on 4 vCPUs (Intel Xeon), summing to 80 s.", "Together these used 11 vCPU-minutes."]}}